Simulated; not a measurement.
{"formula": "Ni3InAs", "space_group": "Pbcm", "property": "electric field gradients and quadrupole couplings", "method": {"name": "r²SCAN", "program": "our DFT code", "known_error": "In our tests on 74 crystals, 83 quadrupole couplings of various elements lay typically 10% from the measured ones, and within 25% four times in five, though small ones can be far off."}, "notes": ["The gradients are for atoms at rest. Vzz is the tensor's principal value of largest size. A coupling is the size of eQVzz/h, for the isotope's tabulated quadrupole moment Q (Stone, IAEA, INDC(NDS)-0833, 2021). A site's number counts its element's sites in the structure's order.", "Spin–orbit coupling is left out, which can move the gradients at and beside In. In our tests it moved some heavy elements' by next to nothing, and Bi's in Bi₂Se₃ by over half."], "caution": "Some of these results are doubtful; see the notes after them.", "structure": {"cell": {"a": 8.269, "b": 6.571, "c": 5.036}, "sites": [["Ni", "4c", 0.1364, 0.25, 0], ["Ni", "4c", 0.655, 0.25, 0], ["Ni", "4d", 0.1062, 0.586, 0.25], ["In", "4d", 0.4013, 0.3975, 0.25], ["As", "4d", 0.153, 0.9435, 0.25]], "relaxed_in": "r²SCAN", "starting_structure": "a calculated one from the Materials Cloud three-dimensional crystals database, as copied in the data set Massive Atomic Diversity"}, "values": {"sites": {"Ni1": {"Vzz_1e21_V_per_m2": 4.14, "asymmetry": 0.93, "isotope": "61Ni", "quadrupole_coupling_size_MHz": 16.2, "highest_NQR_line_MHz": 9.21}, "Ni2": {"Vzz_1e21_V_per_m2": -2.94, "asymmetry": 0.68, "isotope": "61Ni", "quadrupole_coupling_size_MHz": 11.5, "highest_NQR_line_MHz": 6.18}, "Ni3": {"Vzz_1e21_V_per_m2": -2.33, "asymmetry": 0.73, "isotope": "61Ni", "quadrupole_coupling_size_MHz": 9.13, "highest_NQR_line_MHz": 4.95}, "In": {"Vzz_1e21_V_per_m2": -13.1, "asymmetry": 0.28, "isotope": "115In", "quadrupole_coupling_size_MHz": 245, "highest_NQR_line_MHz": 40.5}, "As": {"Vzz_1e21_V_per_m2": -9.08, "asymmetry": 0.3, "Vzz_axis": "at 38° to its shortest bond (to Ni)", "isotope": "75As", "quadrupole_coupling_size_MHz": 68.3, "highest_NQR_line_MHz": 34.6}}}, "ground_state": {"method": "r²SCAN", "program": "our DFT code", "energy_above_hull_meV_per_atom": 24, "magnetic_order": "none"}, "notes_on_the_results": {"notes": ["By Löwdin's projections, As's p orbital along the axis of Vzz holds 1.32 electrons, and the two across it 1.24 each on average. These counts move charge from anions to cations, so they compare only between sites with like neighbours, and to about 0.03 electron. In our tests an imbalance of under 0.2 electron followed the gradient poorly.", "The gradient at Ni1, Ni2 and Ni3 is less sure than the known error says. In our repeats of gradients over 0.3 × 10²¹ V/m² that passed our other checks, our DFT code's and VASP's sizes differed by over a quarter at 17 of 48 sites of Ni and 12 of 44 of Ir, against 4% of all others.", "At Ni1, Ni2, Ni3 and In, a coarser mesh of k-points may change the gradient by up to a quarter, or by 0.04 × 10²¹ V/m² where it is small.", "Where the asymmetry is near 1, Vzz's sign and axis say little.", "The remaining notes are on the crystal's structure and ground state.", "Another structure of this formula, one from OQMD in space group P2_1/m, lies 6 meV per atom below the crystal."]}, "run_times": {"this_property": ["Our DFT code, r²SCAN single point with electric field gradients, 2 runs (20 atoms): 33 s (320 k-points) and 41 s (704 k-points) on 16 vCPUs (AMD EPYC).", "Our DFT code, r²SCAN single point (20 atoms, 320 k-points): 35 s on 16 vCPUs (AMD EPYC).", "Together these used 29 vCPU-minutes."]}}